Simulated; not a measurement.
{"formula": "La2N2Te", "space_group": "C2/c", "property": "band gap", "method": {"name": "HSE06, without phonons or spin–orbit coupling, but for the values that name the coupling", "program": "dft", "known_error": "In our tests on 150 semiconductors to which it gave 1 to 4 eV, HSE06 missed the measured gap by 0.3 eV on average, and was up to about 1 eV too narrow in ionic ones."}, "notes": ["HSE06's band edges were sought on its k-mesh, at points where the ground state's bands lie at or near their edges, and where its own levels pointed to a narrower gap. So a place that symmetry doesn't fix is usually taken from those bands, and is only rough.", "The change that spin–orbit coupling makes to the gap is from HSE06 made self-consistent with it.", "Coordinates of k are in the reciprocal axes of the conventional cell."], "structure": {"cell": {"a": 14.881, "b": 4.364, "c": 6.896, "beta": 100.18}, "sites": [["La", "8f", 0.1545, 0.2212, 0.1512], ["N", "8f", 0.2258, 0.3705, 0.5306], ["Te", "4e", 0, 0.7253, 0.25]], "relaxed_in": "r²SCAN", "starting_structure": "a calculated one from the Alexandria database"}, "values": {"band_gap_eV": 1.27, "gap_type": "indirect", "valence_top_at": "near k = (1, 0.44, 0)", "conduction_bottom_at": "zone-boundary point k = (1, 0, 0)", "least_direct_gap_eV": 1.38, "least_direct_gap_at": "near k = (1, 0.44, 0)", "band_gap_with_spin_orbit_eV": 1.27, "least_direct_gap_with_spin_orbit_eV": 1.37}, "ground_state": {"method": "r²SCAN", "program": "dft", "energy_above_hull_meV_per_atom": 32, "band_gap_eV": 0.87, "band_gap_with_spin_orbit_eV": 0.87, "magnetic_order": "none"}, "run_times": {"this_property": ["HSE06 single point with band energies, 2 runs (10 atoms): 43 s (16 k-points, bands at 1 k-point) and 3.5 min (72 k-points, bands at 4 k-points) on 16 vCPUs.", "HSE06+SOC single point with band energies (10 atoms, 16 k-points, bands at 1 k-point): 6.8 min on 16 vCPUs (Intel Xeon).", "Together these used 3.0 vCPU-hours."]}}